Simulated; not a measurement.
{"formula": "Nb7Mo", "space_group": "P4/mmm", "property": "surface energy and work function", "of": {"face": "(0 0 1)", "terminations": ["Nb, with Nb at 1.64 Å, Nb at 3.31 Å, Nb at 4.97 Å and Nb at 6.61 Å beneath it as cut", "Nb, with Mo at 1.57 Å beneath it as cut"]}, "method": {"name": "r²SCAN on a slab", "program": "dft", "known_error": "In our r²SCAN tests, work functions were 0.2 eV too low on average and up to 0.7 (37 faces of 16 crystals), and five elements' mean surface energies within 21% of measurement; compounds' are untested."}, "notes": ["The surface stress is rough: in our test on one face of a metal, it went from 0.8 to 1.9 N/m with the mesh and the thickness.", "The cut breaks 46.6 Nb–Nb (2.88 to 3.34 Å) and 9.3 Nb–Mo (3.27 Å) bonds per nm², for the two new faces together.", "The slab's two sides differ, so its energy and stress are their means, and any pair of numbers is in the order of the terminations.", "The slab is bare and stoichiometric. A learned potential (PET-OMat) chose its cut and starting positions, from which r²SCAN relaxed it, with its middle held. A reconstruction may have been missed, and no other thickness was tried."], "structure": {"cell": {"a": 3.276, "c": 13.159}, "sites": [["Nb", "1a", 0, 0, 0], ["Nb", "2g", 0, 0, 0.2512], ["Nb", "2h", 0.5, 0.5, 0.1267], ["Nb", "2h", 0.5, 0.5, 0.3807], ["Mo", "1b", 0, 0, 0.5]], "relaxed_in": "r²SCAN", "starting_structure": "a guess, made by putting other elements into another crystal's structure, and relaxing or resizing it with learned potentials", "slab": {"atoms": 8, "thickness_A": 13.2, "surface_cell": {"a": 3.28, "b": 3.28, "gamma": 90.0}}}, "values": {"mean_surface_energy_J_per_m2": 2.54, "work_function_eV": [3.56, 3.73], "mean_tensile_surface_stress_averaged_over_directions_N_per_m": 0.9, "outer_atoms_move_out_from_slab_middle_A": [{"Nb": -0.18}, {"Nb": -0.12}]}, "ground_state": {"method": "r²SCAN", "program": "dft", "energy_above_hull_meV_per_atom": 7, "magnetic_order": "none"}, "notes_on_the_results": {"notes": ["Another cut of this face gives 2.48 J/m², as the mean of its two sides."]}, "run_times": {"this_property": ["The learned potential PET-OMat, first guess at the structure, which DFT may not use (8 atoms): 8 s on 4 vCPUs (AMD EPYC).", "The learned potential PET-OMat, screening and relaxations of candidate slabs, 3 runs (at most 112 atoms): from 20 s (1 face) to 3.5 min (15 faces) on 16 vCPUs (AMD EPYC), summing to 4.5 min.", "r²SCAN relaxation in a fixed cell, 3 runs (cell with vacuum, 6 steps): from 49 s (40 atoms, 24 k-points) to 71 s (32 atoms, 33 k-points) on 16 vCPUs (Intel Xeon), summing to 3.0 min.", "r²SCAN relaxation in a fixed cell, 2 runs (8 atoms, 121 k-points, cell with vacuum, 4 steps): 28 to 50 s each on 4 vCPUs (Intel Xeon).", "r²SCAN single point, 3 runs (cell with vacuum): from 56 s to 85 s (both of those: 32 atoms, 85 k-points) on 16 vCPUs (Intel Xeon), summing to 3.3 min.", "r²SCAN single point, 5 runs (8 atoms): from 35 s (289 k-points, cell with vacuum) to 2.8 min (1,680 k-points) on 4 vCPUs (Intel Xeon), summing to 6.5 min.", "Together these used 3.4 vCPU-hours.", "These runs were for 5 cuts of its faces together."]}}